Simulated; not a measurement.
{"formula": "Ba2ZnSbAs", "space_group": "P2_1/m", "property": "relaxed structure and formation energy", "method": {"name": "r²SCAN+rVV10", "program": "dft", "known_error": "On compounds with a large volume per atom in our tests, it missed measured formation enthalpies by 0.06 eV per atom and volumes by 1.7% on average. Its competing phases and elements may have used one too. Put on one zero, their energies agreed within 0.13 meV per atom in nine of ten, but about one magnetic run in fifty ended in another state."}, "notes": ["A learned potential took the relaxation's first steps, and DFT finished it. No distortion of lower symmetry was looked for, except any that an order of spins or orbitals brings, so the crystal may be unstable against one.", "The values with spin–orbit coupling rest on a further run, with no atom moved. All the others leave it out.", "The hull is built from a list of measured and predicted phases of these elements, in the same method. Most of those were relaxed by a learned potential and then loosely by DFT, which in a few left the potential's cell as it was.", "A label such as Ba1 counts that element's sites, in the structure's order.", "The formation energy is relative to bcc Ba, hcp Zn, rhombohedral Sb and grey As.", "Our list of phases has no other structure of this formula, so none was compared.", "Without spin–orbit coupling, a narrow gap in r²SCAN+rVV10 of a compound of Sb, Te, Hg or Tl can be too wide as well as too narrow."], "caution": "Some of these results are doubtful; see the notes after them.", "structure": {"cell": {"a": 7.793, "b": 4.619, "c": 10, "beta": 106.35}, "sites": [["Ba", "2e", 0.195, 0.25, 0.3997], ["Ba", "2e", 0.2378, 0.25, 0.965], ["Zn", "2e", 0.5135, 0.25, 0.7354], ["Sb", "2e", 0.6757, 0.25, 0.305], ["As", "2e", 0.8265, 0.25, 0.8266]], "relaxed_in": "r²SCAN+rVV10", "before_relaxation": {"source": "a calculated one from the Alexandria database", "space_group": "P2_1/m", "cell": {"a": 7.955, "b": 4.67, "c": 10.131, "beta": 106.76}, "sites": [["Ba", "2e", 0.1963, 0.25, 0.3997], ["Ba", "2e", 0.2347, 0.25, 0.9651], ["Zn", "2e", 0.5119, 0.25, 0.7367], ["Sb", "2e", 0.6786, 0.25, 0.3038], ["As", "2e", 0.8253, 0.25, 0.8259]]}}, "values": {"formation_energy_eV_per_atom": -1.086, "energy_above_hull_meV_per_atom": 38, "cohesive_energy_eV_per_atom": 3.48, "band_gap_eV": 0.55, "gap_is_direct": true, "least_direct_gap_eV": 0.55, "density_g_per_cm3": 5.16, "volume_Å3_per_atom": 34.54, "magnetic_order": "none", "formation_energy_with_spin_orbit_eV_per_atom": -1.087, "band_gap_with_spin_orbit_eV": 0.52, "least_direct_gap_with_spin_orbit_eV": 0.52, "dimensions_of_bonding": 3, "is_polar": false, "nearest_neighbours_Å": {"Zn–As": 2.35, "Zn–Sb": 2.71, "Ba–As": 3.11}, "neighbours": {"Ba1": "2 As at 3.20 Å (92° apart), 3 Zn (1 at 3.57 and 2 at 3.75 Å) and 3 Sb (2 at 3.66 and 1 at 3.89 Å) [1 more Sb at 4.11 Å]", "Ba2": "3 As (1 at 3.11 and 2 at 3.24 Å), 1 Zn at 3.56 Å and 2 Sb at 3.76 Å [1 more Sb at 4.08 Å]", "Zn": "1 As at 2.35 Å and 2 Sb at 2.71 Å", "Sb": "2 Zn at 2.71 Å (117° apart) and 5 Ba (2 at 3.66, 2 at 3.76 and 1 at 3.89 Å) [2 more Ba at 4.08 to 4.11 Å]", "As": "1 Zn at 2.35 Å and 5 Ba (1 at 3.11, 2 at 3.20 and 2 at 3.24 Å) [AsZnBa₅ octahedron, angles 83 to 99°]"}, "lowest_mixture_of_other_formulas": [{"formula": "Ba2ZnAs2", "space_group": "Ibam", "share_of_atoms": 0.5, "formation_energy_eV_per_atom": -1.173, "structure_is_from": "the Materials Project"}, {"formula": "Ba2ZnSb2", "space_group": "Ibam", "share_of_atoms": 0.5, "formation_energy_eV_per_atom": -1.075, "structure_is_from": "the Materials Project"}], "energy_above_that_mixture_meV_per_atom": 38}, "notes_on_the_results": {"notes": ["With a gap as narrow as this crystal's, r²SCAN+rVV10 can put the wrong valley lowest, as it does in Ge.", "Through its 2 As, Ba1 shares an edge with 1 Ba, and corners with 6 Ba (Ba–As–Ba 92 to 169°). Through its 3 As, Ba2 shares edges with 3 Ba, and corners with 6 Ba (Ba–As–Ba 91 to 169°). That count leaves out Zn and Sb.", "No moments survive from a start with parallel spins.", "The band gap is direct, at Γ."]}, "run_times": {"relaxation_and_ground_state": ["The learned potential PET-MAD, first guess at the structure, which DFT may not use (10 atoms): 17 s on 4 vCPUs (AMD EPYC).", "r²SCAN+rVV10 single point, 2 runs (10 atoms): 11 s (36 k-points) and 16 s (32 k-points, spin-polarised) on 4 vCPUs (AMD EPYC).", "r²SCAN+rVV10 single point, 2 runs (10 atoms): 8 s (120 k-points) and 9 s (128 k-points) on 16 vCPUs (AMD EPYC).", "r²SCAN+rVV10 relaxation (10 atoms, 48 k-points, 7 steps): 11 s on 16 vCPUs (AMD EPYC).", "r²SCAN+rVV10 single point with band energies (10 atoms, 72 k-points, bands at 119 k-points): 18 s on 16 vCPUs (AMD EPYC).", "r²SCAN+rVV10 single point with band energies, 2 runs (10 atoms, 72 k-points): 17 s (bands at 10 k-points) and 18 s (bands at 15 k-points) on 4 vCPUs (AMD EPYC).", "r²SCAN+rVV10+SOC single point with band energies (10 atoms, 36 k-points, bands at 13 k-points): 14 s on 16 vCPUs (AMD EPYC).", "Together these used 21 vCPU-minutes."]}}